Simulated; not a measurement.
{"formula": "CuNiSbS3", "space_group": "P2_12_12_1", "property": "point defect", "of": {"defect": "Ni on Sb's site"}, "method": {"name": "r²SCAN supercell at one k-point, searched from several starting structures in PBEsol, corrected for its size, and set against HSE06's band edges", "program": "VASP 6.6.1, with our DFT code for the band edges and the permittivity, and pydefect 0.10.1 for the correction", "known_error": "This sort of defect wasn't checked systematically, but donors' levels deeper than 0.1 eV were 0.4 eV from measured ones on average, and anion vacancies' 0.6 eV; formation energies were 0.5 eV off for Schottky and Frenkel pairs, nearly all in halides, and a like calculation of neutral oxygen vacancies was 0.8 eV off."}, "notes": ["Charges from +1 to −3 were calculated, in a supercell of 96 atoms whose images lie 12.3 Å apart. There, at one mean-value k-point, away from Γ, VASP relaxed 28 defect structures with PBEsol, and then, with r²SCAN, the best at each charge that the defect held. A relaxation stops, often at its first step in the second functional, once it is predicted to gain under 4 meV more in the first or 8 meV in the second, and that gain is counted. One that runs out of steps may have up to 50 meV left. The size correction (after Kumagai and Oba) uses a static permittivity of 22 to 29 by axis, from our DFT code's perturbation theory with r²SCAN. That functional gives this crystal a direct gap of only 0.50 eV, so the permittivity is a rough one, from a coarse k-mesh that avoids the points of high symmetry.", "The remaining notes are on the crystal's structure and ground state.", "r²SCAN puts Cu's and Ag's filled d levels too high, so such a compound's gap is typically 0.6 to 1.1 eV too narrow, and can close."], "caution": "Some of these results are doubtful; see the notes after them.", "structure": {"cell": {"a": 4.907, "b": 7.44, "c": 12.326}, "sites": [["Cu", "4a", 0.0201, 0.1209, 0.4366], ["Ni", "4a", 0.0081, 0.6291, 0.7488], ["Sb", "4a", 0.0458, 0.1275, 0.1331], ["S", "4a", 0.2146, 0.1253, 0.9094], ["S", "4a", 0.223, 0.6296, 0.9075], ["S", "4a", 0.2191, 0.3768, 0.7045]], "relaxed_in": "r²SCAN", "starting_structure": "a calculated one from the Materials Project"}, "values": {"host_band_gap_eV": 1.42, "stable_charges": [0, -1], "further_charges_may_be_stable": true, "transition_levels": [{"charges": "0/-1", "above_valence_band_eV": 0.68, "below_conduction_band_eV": 0.74}], "formation_energy_with_fermi_level_at_valence_band_top_eV": {"+1": 1.71, "0": 0.97, "-1": 1.65, "-2": 3.76}, "formation_energy_with_fermi_level_in_mid_gap_eV": 0.93, "growth_for_these_energies": {"favours_the_defect": "most", "chemical_potentials_from_elements_at_0_K_eV": {"Ni": -0.5, "Sb": -0.14}, "in_equilibrium_with": ["solid Ni₃S₄ from the Materials Project", "solid Cu₉Sb₄S₁₂ (structure by analogy)", "solid NiS"]}, "opposite_growth": {"chemical_potentials_from_elements_at_0_K_eV": {"Ni": -0.54, "Sb": -0.03}, "in_equilibrium_with": ["solid Sb₂S₃ from the Materials Project", "solid Cu₉Sb₄S₁₂ (structure by analogy)", "solid NiSbS from the Materials Project"], "adds_to_formation_energy_eV": 0.15}, "unpaired_electrons": {"0": 1, "-1": 2}, "capture_of_a_carrier": {"charge_before": 0, "captures": "electron", "zero_phonon_line_eV": 0.74, "relaxation_energy_eV": 0.23, "mean_phonon_energy_meV": 27, "huang_rhys_factor": 8.2, "classical_barrier_to_nonradiative_capture_eV": 0.3, "emission_peak_if_radiative_eV": 0.52, "emission_width_at_300_K_eV": 0.27}}, "ground_state": {"method": "r²SCAN", "program": "our DFT code", "energy_above_hull_meV_per_atom": 0, "magnetic_order": "none"}, "notes_on_the_results": {"notes": ["Aligned by the mean electrostatic potential, HSE06's valence-band top lies 0.59 eV below r²SCAN's, and its conduction-band bottom 0.35 eV above r²SCAN's, whose gap is 0.48 eV with the supercell's settings. These values leave out spin–orbit coupling, which narrows the ground state's gap by 0.02 eV. Unless it is said below, a deep level stays put while those edges move, so its depth changes by that edge's shift.", "At a charge of −1, with two unpaired electrons and 68% of the atoms' spin on one Ni, it has 4 S at 2.22 to 2.42 Å, where Sb had 4 S at 2.51 to 2.88 Å, and lies 0.7 Å off the site. At a charge of 0, with one unpaired electron and 56% of the atoms' spin on one Ni, it has 4 S at 2.17 to 2.36 Å, where Sb had 4 S at 2.51 to 2.88 Å, and lies 0.9 Å off the site.", "At a charge of 0 the defect can capture an electron from the conduction-band bottom, which frees 0.74 eV. The atoms then move, by 2.5 amu^½ Å in mass-weighted distance, and give 0.23 eV to phonons, so the emission peaks at 0.52 eV. Of that relaxation, 0.02 eV is the correction for the cell's size, mostly for the ions' polarisation beyond it. The motion and its forces are only those within the cell. By the forces that set off that motion, the phonons' mean energy is 27 meV, and so the Huang–Rhys factor is 8.2. That makes the band 0.18 eV wide at half its height in the cold, and 0.27 eV at 300 K. The two states' parabolas cross 0.30 eV up, which is the classical barrier to capture without light. Any error in HSE06's gap passes into these energies. Stiff modes rule the phonons' mean energy, so the Huang–Rhys factor is a lower bound. This isn't the light of a transition within Ni's own d or f shells, which wasn't calculated. In our tests in GaN, this method's emission peaks were 0.15 to 0.9 eV too low.", "Where Ni has a partly filled d or f shell, its levels are less sure, since r²SCAN misplaces such a shell. At a charge of −3 a state with two unpaired electrons lay lowest in PBEsol, but had some of its charge in a band. So the one that was kept, with no unpaired electrons, may be an excited state, and that charge more stable than it seems.", "With the Fermi level at the valence-band top, the formation energy is 5.88 eV at a charge of −3. By these runs that charge is never stable, and in a larger cell the defect may not keep it.", "At a charge of +1, where it isn't stable, the last carriers may be the band's own, which only so small a cell holds near the defect. Only the nearest neighbours are listed, so longer bonds may be left out."]}, "run_times": {"this_property": ["Our DFT code, r²SCAN single point (24 atoms, 24 k-points): 29 s on 4 vCPUs (AMD EPYC).", "Our DFT code, HSE06 single point with band energies (24 atoms, 54 k-points, bands at 5 k-points): 7.3 min on 32 vCPUs (AMD EPYC).", "Our DFT code, r²SCAN single point with band energies (24 atoms, 48 k-points, bands at 4 k-points): 46 s on 4 vCPUs (AMD EPYC).", "Our DFT code, r²SCAN DFPT permittivity and Born charges with their ground state (24 atoms, 30 k-points): 20 min on 16 vCPUs (AMD EPYC).", "Our DFT code, r²SCAN DFPT Γ-point phonons with their ground state (24 atoms, 30 k-points): 3.2 h on 16 vCPUs (AMD EPYC).", "pydefect, finite-size charge corrections, 31 runs: 2 to 4 s each on 4 vCPUs (AMD EPYC), summing to 90 s.", "Its runs, timed or not, include those on the perfect crystal, and any on an element, but not those behind its hull of competing phases."]}}